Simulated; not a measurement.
{"step": "CCHCHCHC* → CHCHCHC* + C*", "face": "C54-TiSi₂(131)", "about": "Part of a network of reactions for the thermal atomic layer deposition of TiSi2 on itself. The slab was cut from the crystal at rev-vdW-DF2's lattice (a = 4.805, b = 8.267, c = 8.541 Å), and is 7.5 Å thick, with its lowest 50% of atoms held and Si and Ti outermost. In rev-vdW-DF2 its surface energy is 10% above that of the lowest face that was tried, (111), at chemical potentials midway between those of the film's equilibria with its two neighbouring solids. In rev-vdW-DF2's tests of this slab with Cl, CO and an adatom, a finer k-mesh than the energies' moved an energy of adsorption by up to 0.01 eV (0.8%), a wider cell (where the site was the same) by 0.008 eV (0.5%), and more held layers by 0.01 eV (0.7%), where the percentages are of those energies' mean size. By rev-vdW-DF2's static energies this ending would take up more Si even at the film's Si-poor limit, so a lone fragment here binds to a face that would probably be partly covered. The film is taken to be this form of the crystal, though it may grow in another, or be amorphous.", "method": "Plane-wave PAW DFT in our DFT code. rev-vdW-DF2 made the structures and vibrations, from starts that learned potentials proposed, and r²SCAN+rVV10, optB88-vdW and RPBE are single points on those structures. optB88-vdW is close kin to rev-vdW-DF2, so their agreement shows little, and RPBE has no dispersion, so it binds large fragments too weakly. A star marks what is adsorbed. Each fragment is alone in its cell on a clean face, where a film that grows is crowded and rough. Energies are electronic, with no zero-point energy unless they say so. The slab is Ti24Si48, with its lowest 36 atoms held, in a cell of 1.11 nm² by 25 Å, with a dipole correction. Its k-mesh is 2×2 shifted for structures and 3×3 shifted for energies, which are extrapolated from a Gaussian smearing of 0.2 eV. Each energy had a search for lower electronic states. rev-vdW-DF2's also tested for a magnet, and the other methods have spin only where it found one. Wavenumbers are with the slab held still, so by the reduced mass the stretch of a bond to one of its atoms is too low, by up to about half where that atom is much the lighter. Reactants and products are each at their lowest found, and apart, from runs that aren't among those timed here. Atoms count as bonded within 1.22 times the sum of their covalent radii plus 0.1 Å, and hollows of different stacking aren't told apart.", "search": "The learned potential PET-MAD began 18 scans and 40 guesses with the bonds half made, and refined the lowest, which it also tried at 24 other places. Another learned potential climbed from 32 copies of the lowest tops. DFT tried 3 of the lowest paths, and a lower one may exist. Moves between sites and conformers are taken to be faster than the step. One calculator jumped between all these structures, which is the likely cause of any warning on its trajectory's energy.", "known_errors": ["Against 15 barriers of small molecules on Ru, Rh, Ir and NiAl, derived from measurements (three are those of functionals that match molecular beams, one of them RPBE), the mean absolute error was 0.41 eV (46% of the mean size) in rev-vdW-DF2, 0.50 (55%) in r²SCAN+rVV10, 0.35 (39%) in optB88-vdW and 0.16 (18%) in RPBE. On average rev-vdW-DF2 put the 7 from the gas 0.56 eV (77%) too low, the 5 splittings on the surface 0.29 eV (31%) too low and the 3 recombinations 0.28 eV (22%) too high. In rev-vdW-DF2, 29 differences between them of over 0.2 eV (0.87 on average) were 58% off, and 86% had the right sign. So rev-vdW-DF2 missed our pass mark (0.2 eV and 25%, with differences under 50% off and 85% right in sign). RPBE met it. Trends between faces are barely tested. No measured case had a halogen, a precursor or a large ligand, or was on Mo or a silicide.", "A random 162 steps were searched again on PET-MAD alone, about three times as hard and from another seed. In rev-vdW-DF2 its top was over 0.1 eV lower (about 14% of a typical barrier) in 24, and that much higher in 11. Only 10 of the lower ones were converged saddles that lead to the products, and those were at most 0.5 eV lower.", "As a test of the program alone, VASP made r²SCAN+rVV10 single points on the same structures for 1099 steps of smaller fragments without spin. Its barriers differed from our DFT code's by a mean 0.004 eV (0.6% of their mean size), and by at most 0.03."], "outcome": "The top is a saddle that was converged on DFT's forces, with a negative curvature along its mode. DFT relaxations from its two sides gave the structures before and after it. Those could stop at 0.05 eV/Å, so either may be a shelf and no true minimum.", "top_above_the_reactants_eV": {"rev-vdW-DF2": 1.74, "r²SCAN+rVV10": 1.85, "optB88-vdW": 1.71, "RPBE": 1.89, "range": "0.18 eV, 10% of their mean size (0.14 eV without RPBE)"}, "reaction_energy_eV": {"rev-vdW-DF2": 0.32, "r²SCAN+rVV10": 0.25, "optB88-vdW": 0.25, "RPBE": 0.42, "range": "0.17 eV, 55% of their mean size (0.07 eV without RPBE)", "signs": "agree"}, "rates": {"about": "By transition-state theory, at kT/h over the highest in free energy of the top and the two sides, with no tunnelling, diffusion or count of equivalent paths. Where two fragments meet, a constant is per site, and is to be multiplied by both coverages. The adsorbate's atoms vibrate harmonically on a rigid slab, with imaginary modes and those under 50 cm⁻¹ raised to that, which understates the entropy of what is loosely bound.", "°C": [200, 300, 400], "forward": {"rev-vdW-DF2_zero_point_change_to_the_top_eV": -0.1, "rev-vdW-DF2_prefactor_over_the_top_at_300_°C_per_s": "9.5e+12", "log10_rate_constant_per_s": {"rev-vdW-DF2": [-4.6, -1.5, 0.7], "r²SCAN+rVV10": [-5.8, -2.4, -0.1], "optB88-vdW": [-4.2, -1.2, 1.0], "RPBE": [-6.2, -2.8, -0.4], "range": [2.0, 1.6, 1.4], "range_without_RPBE": [1.6, 1.2, 1.1]}}, "backward": {"rev-vdW-DF2_zero_point_change_to_the_top_eV": -0.02, "rev-vdW-DF2_prefactor_over_the_top_at_300_°C_per_s": "5.6e+12", "log10_rate_constant_per_s": {"rev-vdW-DF2": [-2.2, 0.4, 2.3], "r²SCAN+rVV10": [-4.2, -1.2, 0.9], "optB88-vdW": [-2.6, 0.1, 2.0], "RPBE": [-2.8, 0.0, 1.9], "range": [2.0, 1.6, 1.4], "range_without_RPBE": [2.0, 1.6, 1.4]}}}, "in_rev-vdW-DF2": {"apart": {"CCHCHCHC*": "C to 2 Si and 2 Ti (×2); C to 1 Ti (×3)", "C*": "C to 2 Si and 2 Ti", "CHCHCHC*": "C to 2 Si and 2 Ti; C to 1 Ti (×2); C to 1 Si and 2 Ti"}, "along_the_path": {"before": {"eV_against_the_top_on_the_structures_mesh": -1.35, "parting_C1–C2_Å": 1.45, "bonded": "C to 2 Si and 2 Ti; C to 1 Ti (×3); C to 2 Si and 1 Ti"}, "top": {"eV_against_the_top_on_the_structures_mesh": 0.0, "parting_C1–C2_Å": 2.35, "bonded": "C to 2 Si and 2 Ti; C to 2 Ti; C to 1 Ti (×2); C to 2 Si and 1 Ti"}, "after": {"eV_against_the_top_on_the_structures_mesh": -0.2, "parting_C1–C2_Å": 3.1, "bonded": "C to 2 Si and 2 Ti; C to 1 Si and 2 Ti; C to 1 Ti (×2); C to 2 Si and 1 Ti"}}, "at_the_top": {"bonds_to_the_slab_Å": {"C1–Si(s)": [1.81, 1.83], "C1–Ti(s)": [2.11, 2.26], "C2–Ti(s)": [2.11, 2.27], "C4–Ti(s)": [2.4], "C6–Ti(s)": [2.35], "C8–Si(s)": [1.84, 1.93], "C8–Ti(s)": [2.25]}, "own_bonds_Å": {"C2–H3": 1.11, "C2–C4": 1.4, "C4–H5": 1.09, "C4–C6": 1.42, "C6–H7": 1.09, "C6–C8": 1.41}, "bader_charge_e": -4.17, "bader_charges_e": {"C1": -2.06, "C2": -0.51, "H3": 0.03, "C4": -0.1, "H5": 0.04, "C6": -0.1, "H7": 0.04, "C8": -1.52}, "work_function_eV": {"clean": 4.38, "with_it": 4.11}, "d_band_centre_of_the_bonded_atoms_when_clean_eV": 1.04, "largest_move_of_a_slab_atom_Å": 0.59, "wavenumbers_cm-1": "202i 197 247 322 341 359 380 417 486 593 696 806 818 856 882 1004 1084 1204 1238 1387 1411 2834 3027 3041", "structure_Å": "C1 0.00 0.00 0.40; C2 1.72 1.24 1.40; H3 2.41 0.48 1.83; C4 1.23 2.20 2.28; H5 1.70 2.35 3.26; C6 0.14 3.04 1.93; H7 -0.11 3.87 2.61; C8 -0.57 2.88 0.72; Si(s) -0.32 1.50 -0.60; Ti(s) 2.10 0.23 -0.41; Ti(s) -2.05 -0.22 -0.02; Si(s) 0.43 -1.76 0.34; Ti(s) 1.58 3.07 0.07; Si(s) -1.45 4.29 -0.07"}}, "notes_on_the_results": {"doubts": ["C* moves an atom of the slab by 0.88 Å, so it doesn't simply lie on the face as that was cut."]}, "run_times": ["a search for a fragment's poses with the learned potential PET-MAD (80 atoms): 555 s on 16 vCPUs (AMD EPYC).", "a search for a step's saddles with the learned potential PET-MAD (80 atoms): 800 s on 16 vCPUs (Intel Xeon).", "rev-vdW-DF2 search for a saddle and its ends in our DFT code, with the learned potential PET-MAD choosing the steps (80 atoms): 1,171 s on 16 vCPUs (AMD EPYC).", "rev-vdW-DF2 relaxation of a slab in our DFT code (72 atoms): 31 s on 16 vCPUs (AMD EPYC).", "rev-vdW-DF2 single point on a slab in our DFT code, with a search for lower electronic states, 3 runs (72 to 80 atoms): 14 to 344 s each on 16 vCPUs (AMD EPYC).", "r²SCAN+rVV10 single point on a slab in our DFT code, with a search for lower electronic states, 2 runs (72 to 80 atoms): 102 to 104 s each on 16 vCPUs (AMD EPYC).", "optB88-vdW single point on a slab in our DFT code, with a search for lower electronic states, 2 runs (72 to 80 atoms): 31 to 67 s each on 16 vCPUs (AMD EPYC, Intel Xeon).", "RPBE single point on a slab in our DFT code, with a search for lower electronic states, 2 runs (72 to 80 atoms): 32 to 40 s each on 16 vCPUs (AMD EPYC, Intel Xeon).", "searches for saddles and their ends with a learned potential, and not DFT (80 atoms): 33 s on one shared H100.", "rev-vdW-DF2 force constants of an adsorbate by finite differences in our DFT code, 2 runs (80 atoms): 283 to 930 s each on 16 vCPUs (AMD EPYC, Intel Xeon)."]}